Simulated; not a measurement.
{"formula": "ZnAlVO4", "space_group": "Imma", "property": "lattice thermal conductivity", "of": {"temperature_K": 600}, "method": {"name": "the phonons' Boltzmann equation with three-phonon, four-phonon and isotope scattering but none by spins, and wave-like tunnelling between branches, on forces from r²SCAN+U", "program": "The DFT code, phono3py 4.13 and FourPhonon 1.3, with our own scripts for the force constants", "known_error": "Our test against measurement left out runs that failed such a check."}, "notes": ["The crystal is taken as perfectly ordered, and any mixing of its elements on one kind of site, as in a solid solution, would usually lower the conductivity, and greatly if their masses differ widely.", "An element's sites are numbered in the order in which the structure lists them.", "Wavevectors q are in the reciprocal axes of the conventional cell.", "The remaining notes are on the crystal's structure and ground state.", "In our tests on oxides, the gap in r²SCAN with a U missed measured ones by 0.5 eV on average, and was about as often too wide as too narrow.", "r²SCAN+U can choose the wrong magnetic order, or give one to a crystal that really has none."], "caution": "Some of these results are doubtful; see the notes after them.", "values": {"conductivity_W_per_m_K": null}, "structure": {"cell": {"a": 5.744, "b": 5.838, "c": 8.394}, "sites": [["Zn", "4e", 0, 0.25, 0.6273], ["Al", "4c", 0.25, 0.25, 0.25], ["V", "4a", 0, 0, 0], ["O", "8h", 0, 0.0316, 0.2436], ["O", "8i", 0.2341, 0.25, 0.0213]], "relaxed_in": "r²SCAN+U (U = 1 eV on V)", "starting_structure": "a calculated one from the Alexandria database"}, "ground_state": {"method": "r²SCAN+U", "program": "dft", "energy_above_hull_meV_per_atom": 20, "magnetic_order": "antiferromagnetic"}, "notes_on_the_results": {"notes": ["Those differ slightly, which adds to the error of any difference between the runs, and can by itself fail a check.", "The conductivity isn't settled, since the fitted force constants miss the cubic forces by 32.1%, where the limit is 25%. That is a failure of the fit, which in a magnet or a metal can come of the electrons changing their state as the atoms move.", "The solution itself came to 6.85 W/(m K), as a mean over directions. That and the figures below may be far off, and count as no values. The force constants were fitted to the forces in 50 randomly displaced supercells, with Born charges found by perturbation theory with PBEsol+U, on the crystal as relaxed in that, with a U of 2.4 eV on V.", "By direction, the solution came to 7.07 W/(m K) along a, 6.61 along b and 6.86 along c.", "The forces are those of the antiferromagnetic state that was calculated, at 0 K. Its spins or orbitals then have less symmetry than the crystal, so the fit averages the force constants over their domains, and misses the harmonic forces by 5.0%. Heat that the spins carry is left out, and so is their scattering of phonons. That scattering would lower the lattice's part, above all where the spins are disordered. In our test at 300 K, MnF₂, MnO and MnTe, and NiO and Fe₂O₃ with a U, came out at 0.7 to 1.4 times their measured conductivities, but Cr₂O₃ at 3.4 times.", "The heat capacity is 3.76 MJ/(m³ K). In displacements as large as classical thermal motion's, the cubic forces are 22% of the harmonic ones. The strongest bonds set that figure, which says little of a loosely held atom. Over all the modes, most of which carry little heat, the phonons' widths are on average 3.6% of their frequencies. Four-phonon collisions make 6% of the scattering of those that carry the heat.", "Half of the heat is carried by phonons below 83 cm⁻¹, and nine tenths below 252, in a spectrum that reaches 735. Half is carried by free paths of over 28 nm, in modes that hold 0.54% of the heat capacity. Half is carried by phonons that are faster than 4.0 km/s, and half by those that live longer than 5.4 ps. These medians follow whichever modes still carry the heat, so more scattering can raise them.", "By frequency, in steps of 50 cm⁻¹ from zero, the shares of the heat are 23, 35, 20, 3, 8, 3, 1 and 2%, with 4% above 400. By branch, counted from the lowest at each wavevector, the first 6 carry 23, 31, 24, 1, 0 and 1%, and the other 36 together 20%.", "These are the 8 modes with the largest shares of the heat on this mesh of 630 wavevectors, each with its number of equivalent wavevectors, its frequency, speed and lifetime, and their joint share: branch 2 at q = (0, 0, 1/5), ×2, 39 cm⁻¹, 4.8 km/s, 50 ps, 3.5%; branch 2 at q = (1/9, 0, 0), ×2, 31 cm⁻¹, 4.8 km/s, 61 ps, 3.2%; branch 3 at q = (0, 1/7, 0), ×2, 67 cm⁻¹, 8.1 km/s, 15 ps, 3.1%; branch 3 at q = (1/9, 0, 1/5), ×4, 84 cm⁻¹, 7.8 km/s, 10 ps, 3.0%; branch 3 at q = (1/9, 0, 0), ×2, 52 cm⁻¹, 7.8 km/s, 20 ps, 2.8%; branch 3 at q = (1/9, 1/7, 0), ×4, 79 cm⁻¹, 7.4 km/s, 9.7 ps, 2.7%; branch 2 at q = (1/9, 1/7, 1/5), ×8, 63 cm⁻¹, 4.6 km/s, 13 ps, 2.5%; branch 3 at q = (0, 0, 1/5), ×2, 62 cm⁻¹, 7.5 km/s, 12 ps, 2.2%. The modes nearest Γ also stand for the longer waves that the mesh misses, so their shares, and those of the lowest frequencies, depend on the mesh.", "It would be 5% higher without four-phonon scattering, 1% higher with one isotope of each element, and the same by relaxation times. Tunnelling between modes gives 12% of it, or 0.83 W/(m K), which is left out of the shares of the heat above. Our own correction for the longest sound waves, which phono3py's mesh samples poorly, gives 14% of the conductivity. In grains of 100 nm, whose walls scatter every phonon, it is 5.02 W/(m K), or 73% as much. That includes 0.83 W/(m K) of tunnelling, which was calculated again with the walls' scattering added to the modes' widths. Of the heat in those grains, tunnelling aside, half is carried below 107 cm⁻¹ and nine tenths below 301, and the lowest three branches carry 69%. With tunnelling, the conductivity within such a grain is 5.11 W/(m K) along a, 5.00 along b and 4.96 along c. Tunnelling isn't calculated again for the mean values without four-phonon scattering and with one isotope of each element, but is held at 0.83 W/(m K).", "By the fitted force constants, the lowest optical mode at Γ is 164 cm⁻¹, moving the atoms mostly along b, with 83% of its kinetic energy on Zn and 17% on O (16% on O1); and the lowest mode of the waves that double the cell, at q = (1/2, 0, 1/2), is 107 cm⁻¹, with 37% of its kinetic energy on Zn, 34% on V and 23% on O (12% on O2 and 11% on O1). A mode can be low because its atoms are heavy, so these shares needn't show which atom is held most loosely.", "A separate calculation of its harmonic spectrum, by frozen waves, found no imaginary mode at its own wavevectors."]}, "run_times": {"this_property": ["Drawing of randomly displaced supercells: 3 s on 4 vCPUs (Intel Xeon).", "r²SCAN+U single point, 50 runs (spin-polarised): from 77 s (84 atoms, 2×2×2 k-mesh) to 11 min (140 atoms, 2×2×2 k-mesh) on 16 vCPUs, summing to 3.8 h.", "r²SCAN+U single point, with its SCF unconverged, 4 runs (spin-polarised): from 11 min (84 atoms, 12 k-points) to 31 min (140 atoms, 2×2×2 k-mesh) on 16 vCPUs (AMD EPYC), summing to 80 min.", "r²SCAN+U single point, 4 runs (spin-polarised): from 25 min (112 atoms, 6 k-points) to 1.9 h (140 atoms, 6 k-points) on 32 vCPUs, summing to 4.9 h.", "PBEsol+U single point, 2 runs (28 atoms, 36 k-points, spin-polarised): 15 to 17 s each on 4 vCPUs (AMD EPYC).", "PBEsol+U search for the lowest filling of the orbitals (28 atoms, 8 k-points, spin-polarised, light settings): 83 s on 4 vCPUs (AMD EPYC).", "PBEsol+U relaxation, 2 runs (28 atoms, spin-polarised): 17 s (36 k-points, 7 steps) and 19 s (150 k-points, 2 steps) on 16 vCPUs (AMD EPYC).", "PBEsol+U single point with band energies, 3 runs (28 atoms, 150 k-points, spin-polarised): from 16 s (bands at 15 k-points) to 36 s (bands at 97 k-points) on 16 vCPUs (AMD EPYC), summing to 71 s.", "PBEsol+U DFPT permittivity and Born charges with their ground state (28 atoms, 90 k-points, further k-points of its own for the field's response, spin-polarised): 2.7 min on 16 vCPUs (AMD EPYC).", "phono3py and FourPhonon, phonon Boltzmann transport with three-phonon scattering and randomly sampled four-phonon processes, after a fit of force constants to given forces (14 atoms, 630 three-phonon q-points): 3.5 min on 16 vCPUs (Intel Xeon).", "Together these used 241 vCPU-hours."]}}